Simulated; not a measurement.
{"formula": "KBe2CrF8", "space_group": "R-3", "property": "refractive index and optical absorption", "method": {"name": "r²SCAN+U by independent particles, moved to HSE06's gap, without excitons, local fields, phonons or spin–orbit coupling", "program": "dft", "known_error": "We have no test on magnets, and in our tests on 54 other crystals with direct gaps over 1.2 eV, it missed the refractive index measured below the gap by 3% on average."}, "notes": ["In a magnet one shift for all transitions is crude, and those within an ion's own shell, which colour many such crystals, are missing.", "The onsets share the error of HSE06's gap. In our tests on 44 magnetic insulators of 3d metals, HSE06 missed the measured gap, mostly an edge of absorption, by 0.7 eV on average, and was usually too wide.", "Coordinates of k are in the reciprocal axes of the conventional cell.", "The remaining notes are on the crystal's structure and ground state.", "In our tests on five chlorides and bromides, the gap in r²SCAN with a U was up to 1.5 eV too narrow. We have tested no fluoride, whose gap may be several eV too narrow.", "r²SCAN+U can choose the wrong magnetic order, or give one to a crystal that really has none."], "caution": "Some of these results are doubtful; see the notes after them.", "structure": {"cell": {"a": 4.725, "c": 23.387}, "sites": [["K", "3a", 0, 0, 0], ["Be", "6c", 0, 0, 0.2398], ["Cr", "3b", 0, 0, 0.5], ["F", "6c", 0, 0, 0.303], ["F", "18f", 0.0098, 0.3716, 0.8819]], "relaxed_in": "r²SCAN+U (U = 1 eV on Cr)", "starting_structure": "a calculated one from the Alexandria database"}, "values": {"refractive_index_at_long_wavelengths": 1.41, "electronic_permittivity": 2.0, "refractive_index_at_589_nm": 1.42, "birefringence_at_long_wavelengths": 0.006, "birefringence_at_589_nm": 0.006, "abbe_number": 86, "onset_of_direct_absorption_at_1_per_μm_eV": 6.19, "onset_above_band_gap_eV": 0.13, "onset_of_direct_absorption_at_10_per_μm_eV": 7.23, "direct_absorption_at_589_nm_per_μm": 0, "efficiency_of_an_ideal_solar_cell_0.5_μm_thick_by_direct_absorption_percent": 0.0}, "ground_state": {"method": "r²SCAN+U", "program": "dft", "energy_above_hull_meV_per_atom": 11, "magnetic_order": "ferromagnetic", "kind_of_order_is_decided_in_this_method": false}, "notes_on_the_results": {"notes": ["Every transition is moved up by 1.81 eV, which makes the least direct gap 6.07 eV, as in HSE06. That is also its band gap, to within 0.02 eV.", "The transition across r²SCAN+U's least direct gap, at the zone-boundary point k = (0, 0.5, 1), is forbidden or nearly so: its Kane energy 2|p|²/m is under 0.01 eV. No transition at that point up to 3.0 eV higher has a mean Kane energy of 1 eV.", "Some polarisation reaches 1 per μm at 6.18 eV, but from 6.34 to 7.18 eV none does, and only at 7.20 eV do they all. By axis, it is first reached at 6.18 eV across c and 7.18 eV along c. In between, the strongest absorption falls back to 0.00 per μm, at 6.53 eV.", "Up to 13 eV, the mean ε₂, smoothed by 0.1 eV, has 6 peaks, of which the lowest in energy and the most prominent are 0.36 at 7.3 eV, 1.1 at 8.7 eV, 1.1 at 10.6 eV and 1.2 at 12.4 eV.", "A weaker band lies below the main absorption, and the onset at 1 per μm may be either's.", "The remaining notes are on the crystal's structure and ground state.", "The magnetic order is undecided, since the lowest states are too close to rank with confidence."]}, "run_times": {"this_property": ["HSE06 single point (12 atoms, 32 k-points, spin-polarised): 11 s on 16 vCPUs (Intel Xeon).", "r²SCAN+U single point with independent-particle optics (12 atoms, 256 k-points, 83 bands, k·p interpolation between the k-points, spin-polarised): 23 s on 16 vCPUs (AMD EPYC).", "r²SCAN+U single point with independent-particle optics (12 atoms, 256 k-points, 1 k-point for the optics, 26 empty bands, spin-polarised): 25 s on 16 vCPUs (Intel Xeon).", "Together these used 16 vCPU-minutes."]}}